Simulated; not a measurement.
{"property": "adsorption energy", "adsorbate": "O2", "adsorbate_name": "oxygen", "adsorbate_formula": "O2", "surface": "a free monolayer of MoS₂", "series": ["Adsorption of light diatomic gases on a free monolayer of MoS₂, changing the molecule", "Adsorption of oxidants on a free monolayer of MoS₂, changing the oxidant", "Adsorption of O2 on layered materials, changing the material"], "definition": "The energy of the slab with one adsorbate, less those of the relaxed clean slab and the free adsorbate, so that a negative one means binding. It has no zero-point, thermal or spin–orbit term.", "method": "Plane-wave PAW DFT, with a dipole correction and Gaussian smearing of 0.01 eV, extrapolated to none. r²SCAN+rVV10 relaxed the slabs at a cutoff of 570 eV with a shifted 2×2 mesh. rev-vdW-DF2, RPBE-D3, HSE06-D3 and ωB97M-V are self-consistent single points on those structures, at 510 eV (570 for ωB97M-V). D3 is the dftd3 library's, with zero damping for RPBE and Becke–Johnson damping for HSE06. The free adsorbate is in a box, at Γ. The DFT code's cutoffs are the middle of a smooth edge, and its single points have its search for lower electronic states. Its runs with the adsorbate are spin-polarised, with a free moment.", "slab": "The sheet has the bulk crystal's lattice, and one atom is held so that it can't drift. Its cell has 32 S and 16 Mo, and one adsorbate on one side, which is 0.72 per nm².", "search": "The learned potential PET-MAD with D3 and another learned potential proposed poses from 208 starts and 40 further moves. DFT took a few steps in 21 trials, starting with 0 or 2 unpaired electrons, and went on to relax 4. The search was for the whole molecule, and didn't look for its reactions, whose products may lie much lower. Starts were put in contact, so a barrier may lie between the gas and a structure here.", "known_errors": "Against 9 measured energies of hydrocarbons, N₂ and CO on graphite or graphene, r²SCAN+rVV10 passed our check. It missed them by 0.01 eV on average (3% of their mean), and changes between like cases by 0.02 eV (7%). The other methods' errors in the energies were 6% in rev-vdW-DF2 and 6% in RPBE-D3. None of those adsorbates was a radical or a reactive fragment, so this case counts as unchecked. In 76 adsorptions of molecules on silicon and, less often, its oxide and nitride, mostly weak ones, the mean differences from our values corrected to CCSD(T) were 8% (0.05 eV) for r²SCAN+rVV10, 10% for rev-vdW-DF2, 12% for ωB97M-V, 15% for RPBE-D3 and 17% for HSE06-D3. In 70 random cases, two searches that were at least as thorough as this one differed by over 0.05 eV in five (by up to 1.2 eV, or about 50%), and in a sixth only one of them found a minimum with the molecule whole. So a lower structure is missed in a few per cent or more. In 25 cases, 1.3 to 2 times the area moved the energy by 0.02 eV on average (1%), and 0.19 at most. In 27 cases on nine crystalline faces, a slab half as thick again moved it by 0.01 eV on average (1%) and 0.08 at most, but on rutile TiO₂(110) the thickness moved it by up to 0.3 eV (12%).", "adsorption_energy_eV": {"r²SCAN+rVV10": -0.11, "rev-vdW-DF2": -0.09, "RPBE-D3": -0.09, "HSE06-D3": -0.11, "ωB97M-V": -0.11}, "agreement": "The 5 functionals agree on the sign. They span 0.02 eV, or 18% of r²SCAN+rVV10's value.", "in_r²SCAN+rVV10": {"geometry": {"about": "A bond here is a distance within 0.4 Å of the sum of two covalent radii, or 0.3 Å with H.", "binding": "No atom of it is within bonding distance of the surface, and it has no ordinary hydrogen bond.", "pair_that_comes_nearest_to_a_bond_ang": {"adsorbate O to surface S": 3.5}, "height_of_its_lowest_O_over_the_outermost_S_ang": 3.06, "its_most_changed_bonds_free_and_adsorbed_ang": {"O–O": [[1.205, 1.206]]}, "largest_move_in_the_slab_but_for_H_ang": {"S": 0.0}, "shortest_distance_to_its_periodic_images_ang": 11.66}, "parts_of_the_energy_eV": {"straining_the_slab": 0.0, "straining_the_adsorbate": 0.0, "joining_the_two_in_those_shapes": -0.11}, "rVV10's_term_within_the_whole_eV": -0.08, "bader_charges_e": {"net_on_the_adsorbate's_atoms": -0.01}, "dipole_of_the_free_adsorbate_debye": 0.0, "shift_of_the_vacuum_level_on_adsorption_eV": -0.02, "moments_muB": {"free_adsorbate": 2.0, "clean_slab": 0.0, "slab_with_the_adsorbate": 2.0, "of_which_on_the_adsorbate_by_hirshfeld": 1.99}, "vibrations": {"about": "Harmonic and unscaled. The slab is fixed. Modes against the surface are rough, and those under 100 cm⁻¹ aren't listed.", "free_per_cm": [1627], "adsorbed_per_cm": [1620], "change_of_zero_point_energy_on_adsorption_eV": 0.01}, "structure": {"about": "In Å, from the slab's nearest atom, with z along the outward normal.", "cell_ang": [[12.693, 0.0, 0.0], [-6.346, 10.992, 0.0], [0.0, 0.0, 20.0]], "adsorbate": ["O 0.38 1.61 3.09", "O 1.43 1.01 3.06"], "nearest_atoms_of_the_slab": ["S 0.00 0.00 0.00", "S 1.59 2.75 0.00", "S 3.17 0.00 0.00", "S -1.58 2.75 0.00", "Mo 1.59 0.92 -1.55", "S 1.59 -2.75 0.00", "S 4.76 2.75 0.00", "S -3.17 0.00 0.00", "S 0.00 5.50 0.00", "Mo -1.59 0.92 -1.55"]}}, "orbital_levels_from_the_vacuum_eV": {"about": "A thin slab's edges differ from a thick crystal's, and may be those of either face. An empty level within 1.2 eV of the vacuum is left out.", "r²SCAN+rVV10": {"clean_slab_over_the_whole_zone": {"highest_filled": -6.16, "lowest_empty": -4.4}, "free_adsorbate": {"highest_filled": -7.38, "lowest_empty": -3.94}, "clean_slab_on_the_mesh": {"highest_filled": -6.19, "lowest_empty": -4.34}, "with_the_adsorbate_on_the_mesh": {"highest_filled": -6.17, "lowest_empty": -4.32, "shares_of_those_on_the_adsorbate": [0.0, 0.0]}}, "HSE06": {"clean_slab_over_the_whole_zone": {"highest_filled": -6.38, "lowest_empty": -4.23}, "free_adsorbate": {"highest_filled": -8.58, "lowest_empty": -3.29}, "clean_slab_on_the_mesh": {"highest_filled": -6.44, "lowest_empty": -4.16}, "with_the_adsorbate_on_the_mesh": {"highest_filled": -6.43, "lowest_empty": -4.15, "shares_of_those_on_the_adsorbate": [0.0, 0.0]}}}, "runs_below": "They are those on the slab with its adsorbate, and any that ran out of memory. The references' had like inputs, and are left out with their warnings. The first steps were stopped after six on purpose, which the DFT code can call a failure.", "run_times": ["relaxations with a learned potential, and not DFT, 2 runs (50 atoms): 1 to 21 s each on one shared H100.", "anneals by molecular dynamics, and relaxations with a learned potential, and not DFT (50 atoms): 24 s on one shared H100.", "search for poses with the learned potential PET-MAD-S 1.6.0 and D3 (50 atoms): 246 s on 16 vCPUs (AMD EPYC).", "r²SCAN+rVV10 first steps from several poses in the DFT code, 5 runs (50 atoms): 358 to 418 s each on 8 vCPUs (AMD EPYC).", "r²SCAN+rVV10 relaxation, 3 runs (50 atoms): 91 to 182 s each on 8 vCPUs (AMD EPYC).", "r²SCAN+rVV10 forces at displaced structures, for vibrations, in the DFT code (50 atoms): 482 s on 8 vCPUs (AMD EPYC).", "r²SCAN+rVV10 single point (50 atoms): 318 s on 8 vCPUs (AMD EPYC).", "rev-vdW-DF2 and RPBE single points (50 atoms): 271 s on 8 vCPUs (AMD EPYC).", "HSE06 single point (50 atoms): 47 s on one H100.", "ωB97M-V single point (50 atoms): 95 s on one H200."]}